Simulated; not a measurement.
{"formula": "CsRbSnF4", "space_group": "I4mm", "property": "refractive index and optical absorption", "method": {"name": "r²SCAN+rVV10 by independent particles, moved to HSE06's gap, without excitons, local fields, phonons or spin–orbit coupling", "program": "dft", "known_error": "In our tests on 54 crystals with direct gaps over 1.2 eV, it missed the refractive index measured below the gap by 3% on average, while Abbe numbers were about a quarter too high, and absorption near the edge was often only half the measured."}, "notes": ["Local fields would lower the index and the absorption most for light polarised perpendicular to its layers. In our tests on four layered semiconductors, that index less the one within the layers was 0.2 to 0.6 too high, so a large birefringence may be half the real one, and a small one many times too small or of the wrong sign.", "The onsets rest on HSE06's gap, which is too narrow in such halides, and leave out excitons, which lower a real edge and so take back part of that error. In our tests on five, that gap lay from 1.5 eV under the measured edge of absorption to 0.3 above it.", "Coordinates of k are in the reciprocal axes of the conventional cell.", "The remaining notes are on the crystal's structure and ground state.", "The gap of a halide in r²SCAN+rVV10 is typically 25 to 35% too narrow, by our tests."], "structure": {"cell": {"a": 4.298, "c": 17.26}, "sites": [["Cs", "2a", 0, 0, 0], ["Rb", "2a", 0, 0, 0.3237], ["Sn", "2a", 0, 0, 0.6862], ["F", "2a", 0, 0, 0.4758], ["F", "2a", 0, 0, 0.8081], ["F", "4b", 0, 0.5, 0.2179]], "relaxed_in": "r²SCAN+rVV10", "starting_structure": "a calculated one from the Alexandria database"}, "values": {"refractive_index_at_long_wavelengths": 1.61, "electronic_permittivity": 2.59, "refractive_index_at_589_nm": 1.64, "refractive_index_at_589_nm_by_polarisation": {"across c": 1.66, "along c": 1.6}, "birefringence_at_long_wavelengths": 0.054, "birefringence_at_589_nm": 0.068, "abbe_number": 26, "onset_of_direct_absorption_at_1_per_μm_eV": 4.77, "onset_above_band_gap_eV": 0.34, "onset_of_direct_absorption_at_10_per_μm_eV": 4.86, "direct_absorption_at_589_nm_per_μm": 0, "efficiency_of_an_ideal_solar_cell_0.5_μm_thick_by_direct_absorption_percent": 0.0}, "ground_state": {"method": "r²SCAN+rVV10", "program": "dft", "energy_above_hull_meV_per_atom": 69, "magnetic_order": "none"}, "notes_on_the_results": {"notes": ["Every transition is moved up by 0.65 eV, which makes the least direct gap 4.77 eV, as in HSE06. The band gap in HSE06 is 4.43 eV, and without phonons nothing is absorbed between the two.", "The transition across r²SCAN+rVV10's least direct gap, at the zone-boundary point k = (0.5, 0.5, 0), is allowed: its Kane energy 2|p|²/m is 2.10 eV, as a mean over polarisations (3.1 across c and 0.00 along c).", "Some polarisation reaches 1 per μm at 4.77 eV, and at 5.12 eV all of them do, a spread of 0.35 eV. By axis, it is first reached at 4.77 eV across c and 5.12 eV along c.", "Up to 12 eV, the mean ε₂, smoothed by 0.1 eV, has peaks of 3.5 at 5.1 eV, 2.4 at 6.7 eV and 1.4 at 9.4 eV."]}, "run_times": {"this_property": ["HSE06 single point with band energies (7 atoms, 75 k-points, bands at 5 k-points): 16 s on 16 vCPUs (Intel Xeon).", "r²SCAN+rVV10 single point with independent-particle optics (7 atoms, 100 k-points, 50-point k-mesh for the optics, 61 bands, k·p interpolation between the k-points): 25 s on 4 vCPUs (Intel Xeon).", "r²SCAN+rVV10 single point with independent-particle optics (7 atoms, 100 k-points, 1 k-point for the optics, 16 empty bands): 23 s on 4 vCPUs (Intel Xeon).", "Together these used 7.5 vCPU-minutes."]}}